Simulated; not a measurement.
{"formula": "Sc3PdGa3Ge2", "space_group": "P-62m", "property": "plasma frequency and Fermi velocity", "method": {"name": "r²SCAN", "program": "The DFT code and BoltzTraP2 26.3.1", "known_error": "In our tests on 28 metals, its plasma frequencies missed the measured ones by 13% in the median and were mostly too high, most of all in the magnets Fe and FeSn, at 1.7 and 2.6 times the measured."}, "notes": ["BoltzTraP2 interpolated the bands from 126 irreducible k-points. The sums over the Fermi surface are at 300 K, without spin–orbit coupling. The plasma frequency is Drude's, unscreened. All electrons are taken to have one mean free path λ, which isn't calculated. Correlations that make electrons heavier are left out."], "structure": {"cell": {"a": 6.682, "c": 4.053}, "sites": [["Sc", "3f", 0.4174, 0, 0], ["Pd", "1a", 0, 0, 0], ["Ga", "3g", 0.7577, 0, 0.5], ["Ge", "2d", "1/3", "2/3", 0.5]], "relaxed_in": "r²SCAN", "starting_structure": "a calculated one from the Alexandria database"}, "values": {"plasma_frequency_eV": 3.12, "rms_fermi_velocity_1e5_m_per_s": 4.12, "resistivity_times_mean_free_path_1e-16_ohm_m2": 21.9, "lowest_plasma_frequency_eV": 2.65, "highest_plasma_frequency_eV": 3.33, "resistivity_times_mean_free_path_along_best_axis_1e-16_ohm_m2": 20.0, "resistivity_times_mean_free_path_along_worst_axis_1e-16_ohm_m2": 26.8}, "ground_state": {"method": "r²SCAN", "program": "dft", "energy_above_hull_meV_per_atom": 0, "magnetic_order": "none"}, "notes_on_the_results": {"notes": ["The plasma frequency is 3.33 eV in the ab plane and 2.65 along c, with a root mean square of 3.12. On their own k-mesh, these sums have 0.38 states per eV and atom at the Fermi level.", "The resistivity times λ is 20.0 × 10⁻¹⁶ Ω m² in the ab plane and 26.8 along c, with a harmonic mean of 21.9."]}, "run_times": {"this_property": ["r²SCAN single point with band energies, 2 runs (9 atoms, 360 k-points): 26 s (bands at 56 k-points) and 35 s (bands at 126 k-points) on 4 vCPUs (AMD EPYC).", "r²SCAN single point with band energies (9 atoms, 360 k-points, bands at 320 k-points): 19 s on 16 vCPUs (AMD EPYC).", "BoltzTraP2, band interpolation and Boltzmann transport, 2 runs (9 atoms): 2 s (6 bands, 126 irreducible k-points) and 3 s (5 bands, 56 irreducible k-points) on 4 vCPUs (AMD EPYC).", "Together these used 9.5 vCPU-minutes."]}}